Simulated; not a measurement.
{"formula": "KH2PO4", "space_group": "P2_1/c", "property": "Bader charges", "method": {"name": "r²SCAN, with Bader's analysis of the density", "program": "our DFT code", "known_error": "In our tests on over 100 crystals, our DFT code's and VASP's mean charges of an element differed by 0.01 e in the median, and by about 0.3 e at most, in perchlorates, where our DFT code's match a calculation with all the electrons."}, "notes": ["Sites are numbered by element in the order of the structure's list, and are given only where an element's atoms differ by 0.05 e or more.", "A Bader charge is not an oxidation state: in a salt it's usually smaller, and in an alloy it also counts how the atoms share the space.", "Our own script averages the atoms' charges, and gives any maximum of the density on a bond between two like atoms of a non-metal or metalloid to those atoms.", "The remaining notes are on the crystal's structure and ground state.", "The gap in r²SCAN is typically 20 to 30% too narrow, by our tests."], "structure": {"cell": {"a": 6.169, "b": 4.479, "c": 13.956, "beta": 92.02}, "sites": [["K", "4e", 0.2339, -0.0076, 0.3709], ["H", "2a", 0, 0, 0], ["H", "2b", 0.5, 0, 0], ["H", "4e", 0.2637, 0.4828, 0.188], ["P", "4e", 0.2603, 0.0224, 0.1256], ["O", "4e", 0.103, 0.1683, 0.0506], ["O", "4e", 0.154, 0.7179, 0.6839], ["O", "4e", 0.3434, 0.2181, 0.6938], ["O", "4e", 0.4611, 0.6032, 0.5764]], "relaxed_in": "r²SCAN", "starting_structure": "a calculated one from the Materials Project"}, "values": {"mean_charges_e": {"K": 0.9, "H": 0.67, "P": 3.87, "O": -1.53}, "charges_of_unlike_sites_e": {"O1": -1.53, "O2": -1.55, "O3": -1.5, "O4": -1.53}, "mean_basin_volumes_Å3": {"K": 20.4, "H": 1.2, "P": 2.9, "O": 17.6}}, "ground_state": {"method": "r²SCAN", "program": "our DFT code", "energy_above_hull_meV_per_atom": 12, "magnetic_order": "none"}, "notes_on_the_results": {"notes": ["The remaining notes are on the crystal's structure and ground state.", "The crystal lies 12 meV per atom above another structure of this formula, a measured one (COD 1008175) in space group Fdd2."]}, "run_times": {"this_property": ["Our DFT code, r²SCAN single point with Bader charges (32 atoms, 96 k-points): 23 s on 16 vCPUs (AMD EPYC)."]}}